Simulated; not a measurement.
{"formula": "Si3As4", "space_group": "P-43m", "property": "spin–orbit splittings at the band edges", "method": {"name": "r²SCAN with spin–orbit coupling", "program": "dft", "known_error": "In our tests on 11 semiconductors with no atom heavier than tellurium, r²SCAN's split-off energies were typically 5% under the measured ones (in Carrier and Wei, arXiv:cond-mat/0403409), while its gaps are usually too narrow, and its spin splittings have had only one test against measurement (Sakano et al., arXiv:1205.3005)."}, "notes": ["The bands, and so the gap, were made self-consistent with spin–orbit coupling, with no atom moved.", "Coordinates of k are in the reciprocal axes of the conventional cell."], "values": {"r²SCAN_gap_without_the_coupling_eV": 0.68, "r²SCAN_gap_with_the_coupling_eV": 0.67, "valence_top_at": "near k = (0.17, 0.17, 0)", "conduction_bottom_at": "Γ", "valence_spin_splitting_meV": 5, "conduction_spin_splitting_meV": 0}, "structure": {"cell": {"a": 5.328}, "sites": [["Si", "3c", 0, 0.5, 0.5], ["As", "4e", 0.224, 0.224, 0.224]], "relaxed_in": "r²SCAN", "starting_structure": "a calculated one from the Materials Project"}, "ground_state": {"method": "r²SCAN", "program": "dft", "energy_above_hull_meV_per_atom": 68, "magnetic_order": "none"}, "notes_on_the_results": {"notes": ["Without the coupling, neither edge is a threefold level that lies clear of the other bands, so no split-off energy is given.", "Spins at the valence edge: the band's two branches lie 5.3 meV apart. The edge is a valley away from the k-points at which time reversal makes them meet, so it has no linear coefficient.", "Spins at the conduction edge: the band's two branches lie within 1 meV of each other. At Γ the level is fourfold, or nearly, so no one linear coefficient describes it.", "The remaining notes are on the crystal's structure and ground state.", "At its size, the gap in r²SCAN is typically 20 to 40% too narrow, by our tests, and can be under half the real one."]}, "run_times": {"this_property": ["r²SCAN+SOC single point with band energies (7 atoms, 5×5×5 k-mesh, with a search for the band edges over many further k-points): 15 s on 16 vCPUs (AMD EPYC)."]}}